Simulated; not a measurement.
{"material": "bilayer MoO₃", "family": "bilayers of layered halides, oxides and other crystals", "design": {"layer": "MoO3"}, "joint": "bilayer MoO₃", "method": "Two layers in vacuum, at 0 K, with their atoms and lattice relaxed in r²SCAN+rVV10 (PAW, 500 eV, and 700 eV for the lattice). They are also pressed up to 1.2 Å closer and relaxed again, and the lower minimum is kept. Stiffnesses are those between the layers' centres of mass, with each plane of atoms free to move as a whole, and that for shear is the mean of two directions. The parted layers keep the joint's lattice. Where a crystal has two unlike gaps that alternate, only one is calculated. Band gaps are found on a k-mesh, where any spin–orbit shift is r²SCAN's, and any shift to HSE06 is interpolated from a mesh that may be coarser. Energies and forces have no spin–orbit coupling or dipole correction. No other stacking, magnetic order or charge-density wave is sought.", "check_against_measurements": {"summary": "The gap was compared with those of 43 bulk crystals (Crystallography Open Database), 36 of them with halogens outermost. On the 40 that gave a value it was 0.02 Å too wide on average, and 0.11 Å off in a change between two of them, against 1.0 Å for predicting none. Only three had gaps under 2 Å, which came out about 0.16 Å too narrow, and without them the error is 0.09 Å against 0.46. All but one had at most 8 atoms in a layer's cell, as only half of the list does. The comparison leaves out hydroxides, which are unchecked, and five layers with pnictogens outermost that had been compared earlier, one of which was 1.1 Å wider than its bulk crystal. The stiffnesses were compared with 13 crystals' each, nearly all from a bulk crystal's elastic constants or vibrations, which needn't be a bilayer's. A change in the shear stiffness was off by a factor of 2.3, against 2.7 for predicting none, and one in the normal stiffness by a factor of 2.6, which is no better than predicting none. Without that same pnictogen the factors are 1.5 and 1.9. The work of separation is unchecked.", "properties": {"gap between the layers": {"bar": "met", "least_change_taken_as_resolved": "0.35 Å"}}, "failed": {"normal stiffness": "an error in a change of 0.96 in the logarithm, against a bar of 0.25 and 0.88 for predicting no change"}}, "start": "The layers began as they lie in a measured crystal, of space group 62 (the Crystallography Open Database's entry 9014987; Sitepu, Powder Diffraction, 2009). Their gap began at 0.80 Å. Once relaxed, they were pressed 1.2 Å closer and relaxed again, which led to the same energy, within 0.002 J/m².", "spins": "The calculation has no spin polarisation, since parallel spins didn't lower the energy of one layer, as it began, by over 5 meV a cell.", "k_mesh": [15, 14], "values": {"normal_stiffness_GPa_per_nm": 64.9, "breathing_mode_per_cm": 32.9, "breathing_mode_share_of_rigid_motion": 0.99, "shear_stiffness_GPa_per_nm": 76.7, "shear_modes_per_cm": [34.7, 35.2], "gap_between_outermost_nuclei_angstrom": 0.696, "nearest_atoms": "O–O", "nearest_distance_angstrom": 2.76, "work_of_separation_J_per_m2": 0.393, "rigid_pull_angstrom_and_J_per_m2": [[-0.3595, 0.0672], [-0.1795, 0.0139], [0.0005, 0.0], [0.1805, 0.0097], [0.3605, 0.0325], [0.5405, 0.0619], [0.7205, 0.0939], [0.9005, 0.1261], [1.0805, 0.1573]], "one_layer_as_it_lies_in_the_joint": {"method": "HSE06 plus r²SCAN's spin–orbit shift", "band_gap_eV": 3.24}, "bilayer": {"method": "HSE06 plus r²SCAN's spin–orbit shift", "band_gap_eV": 3.2}}, "structure_before_relaxing": {"lattice_angstrom": [[3.697, 0.0, 0.0], [0.0, 3.962, 0.0], [0.0, 0.0, 29.16]], "symbols": ["Mo", "O", "Mo", "O", "O", "O", "O", "O", "Mo", "O", "O", "Mo", "O", "O", "O", "O"], "positions_angstrom": [[2.773, 0.337, 9.711], [0.924, 0.008, 10.229], [0.924, 3.625, 12.519], [2.773, 2.065, 9.894], [2.773, 3.954, 12.001], [2.773, 0.138, 8.049], [0.924, 1.897, 12.336], [0.924, 3.824, 14.181], [0.924, 2.318, 19.449], [0.924, 2.119, 21.111], [0.924, 0.084, 19.266], [2.773, 1.644, 16.641], [2.773, 1.989, 18.931], [0.924, 1.973, 17.159], [2.773, 1.843, 14.979], [2.773, 3.878, 16.824]], "layer": [0, 0, 0, 0, 0, 0, 0, 0, 1, 1, 1, 1, 1, 1, 1, 1]}, "structure": {"lattice_angstrom": [[3.6686, 0.0, 0.0], [0.0, 3.8917, 0.0], [0.0, 0.0, 29.16]], "symbols": ["Mo", "O", "Mo", "O", "O", "O", "O", "O", "Mo", "O", "O", "Mo", "O", "O", "O", "O"], "positions_angstrom": [[2.751, 0.291, 9.651], [0.917, -0.005, 10.193], [0.917, 3.598, 12.571], [2.751, 2.026, 9.879], [2.751, 3.897, 12.032], [2.751, 0.134, 7.993], [0.917, 1.868, 12.34], [0.917, 3.758, 14.232], [0.917, 2.237, 19.509], [0.917, 2.08, 21.167], [0.917, 0.08, 19.28], [2.751, 1.653, 16.589], [2.751, 1.941, 18.967], [0.917, 1.951, 17.127], [2.751, 1.812, 14.928], [2.751, 3.813, 16.819]], "layer": [0, 0, 0, 0, 0, 0, 0, 0, 1, 1, 1, 1, 1, 1, 1, 1]}, "run_times": ["r²SCAN+rVV10 single points, 2 runs (8 atoms): 5 to 11 s each on 16 vCPUs (AMD EPYC).", "r²SCAN+rVV10 relaxation of the lattice in the DFT code, 2 runs (16 atoms): 258 to 658 s each on 16 vCPUs (AMD EPYC, Intel Xeon).", "r²SCAN+rVV10 relaxation, 3 runs (8 to 16 atoms): 43 to 72 s each on 16 vCPUs (AMD EPYC).", "r²SCAN+rVV10 single points, 12 runs (16 atoms): 32 to 390 s each on 16 vCPUs (AMD EPYC, Intel Xeon).", "r²SCAN+rVV10 band edges, 4 runs (8 to 16 atoms): 6 to 29 s each on 16 vCPUs (AMD EPYC).", "r²SCAN spin–orbit band edges (8 atoms): 41 s on 16 vCPUs (AMD EPYC).", "HSE06 band edges, 2 runs (8 to 16 atoms): 37 to 86 s each on 16 vCPUs (AMD EPYC).", "r²SCAN spin–orbit band edges (16 atoms): 99 s on 60 vCPUs (AMD EPYC)."]}